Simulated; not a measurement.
{"formula": "Na4MgSi2Te6", "space_group": "C2", "property": "band gap under pressure", "method": {"name": "r²SCAN+rVV10, from cells of slightly less and more volume with the shape and atoms relaxed, at 0 K", "program": "dft", "known_error": "In our tests of r²SCAN on nine mostly stiff crystals without moments, the gap's dE/d ln V was on average 1.0 eV from the measured one and its dE/dP 7 meV per GPa, though a soft crystal's error per GPa can be many times that."}, "notes": ["The slopes leave out spin–orbit coupling, which can change them.", "The remaining notes are on the crystal's structure and ground state.", "The gap in r²SCAN+rVV10 is typically 20 to 30% too narrow, by our tests.", "With spin–orbit coupling a gap in r²SCAN+rVV10 is usually too narrow, so it needn't be nearer the real one than the gap without."], "caution": "Some of these results are doubtful; see the notes after them.", "values": {"gap_slope_with_pressure_meV_per_GPa": -9.8, "gap_slope_with_log_volume_eV": 0.25, "least_direct_gap_slope_with_log_volume_eV": 0.27, "hydrostatic_bulk_modulus_GPa": 25.9}, "structure": {"cell": {"a": 8.123, "b": 12.818, "c": 7.574, "beta": 107.07}, "sites": [["Na", "2a", 0, 0, 0], ["Na", "2a", 0, 0.3063, 0], ["Na", "2a", 0, 0.6277, 0], ["Na", "2b", 0, 0.4625, 0.5], ["Mg", "2b", 0, 0.8172, 0.5], ["Si", "4c", 0.1506, 0.1431, 0.5545], ["Te", "4c", 0.2268, 0.975, 0.7343], ["Te", "4c", 0.2373, 0.654, 0.7206], ["Te", "4c", 0.2357, 0.7994, 0.2498]], "relaxed_in": "r²SCAN+rVV10", "starting_structure": "a guess, made by putting other elements into another crystal's structure, and relaxing or resizing it with learned potentials"}, "ground_state": {"method": "r²SCAN+rVV10", "program": "dft", "energy_above_hull_meV_per_atom": 0, "band_gap_eV": 2.19, "band_gap_with_spin_orbit_eV": 2.04, "magnetic_order": "none"}, "notes_on_the_results": {"notes": ["With 2% less and more volume (steps of 0.02 in ln V), and the shape and atoms relaxed, the pressure changes by +0.54 and −0.49 GPa, which is a bulk modulus of 25.9 GPa. Each 1% of volume changes a by 0.29%, b by 0.32% and c by 0.38%, and the angles too.", "The r²SCAN+rVV10 gap changes by −5 meV when squeezed and by +5 meV when stretched, so dE/d ln V is 0.25 eV and dE/dP is −9.8 meV per GPa.", "The least direct gap changes by −5 meV when squeezed and by +6 meV when stretched, so its dE/d ln V is 0.27 eV and its dE/dP is −10.4 meV per GPa.", "A slope of under 1 eV in the volume is within the method's error, so even its sign is unsure."]}, "run_times": {"this_property": ["r²SCAN+rVV10 relaxation in a fixed cell, 7 runs (13 atoms, 5×5×5 k-mesh): from 17 s (1 step) to 1.7 min (6 steps) on 16 vCPUs (Intel Xeon), summing to 6.0 min.", "r²SCAN+rVV10 single point with band energies, 3 runs (13 atoms, 3×3×3 k-mesh): from 13 s to 20 s (both of those: bands at 48 k-points) on 16 vCPUs (Intel Xeon), summing to 47 s.", "Together these used 1.8 vCPU-hours."]}}